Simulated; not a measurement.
{"formula": "C15H10ClNO", "space_group": "P-1", "property": "band gap under pressure", "method": {"name": "r²SCAN+rVV10, from cells of slightly less and more volume with the shape and atoms relaxed, at 0 K", "program": "dft", "known_error": "In our tests of r²SCAN on nine mostly stiff crystals without moments, the gap's dE/d ln V was on average 1.0 eV from the measured one and its dE/dP 7 meV per GPa, though a soft crystal's error per GPa can be many times that."}, "notes": ["Its molecules, chains or layers are only weakly bound to one another, so the modulus, and any slope per GPa, is rough.", "The remaining notes are on the crystal's structure and ground state.", "In a crystal of molecules, the gap in r²SCAN+rVV10 was typically 35 to 45% narrower than by G₀W₀ in our tests."], "values": {"gap_slope_with_pressure_meV_per_GPa": -103, "gap_slope_with_log_volume_eV": 1.29, "least_direct_gap_slope_with_log_volume_eV": 1.27, "hydrostatic_bulk_modulus_GPa": 12.5}, "structure": {"cell": {"a": 5.669, "b": 7.025, "c": 14.404, "alpha": 79.02, "beta": 82.17, "gamma": 89.86}, "sites": [["C", "2i", 0.0145, 0.0031, 0.3107], ["C", "2i", 0.0342, 0.9005, 0.8539], ["C", "2i", 0.1031, 0.0973, 0.2191], ["C", "2i", 0.1775, 0.6009, 0.2027], ["C", "2i", 0.1841, 0.5164, 0.2978], ["C", "2i", 0.1995, 0.2595, 0.4957], ["C", "2i", 0.2108, 0.0877, 0.6706], ["C", "2i", 0.2577, 0.9908, 0.8373], ["C", "2i", 0.3034, 0.1834, 0.5742], ["C", "2i", 0.3452, 0.0844, 0.7454], ["C", "2i", 0.3726, 0.5902, 0.1341], ["C", "2i", 0.3882, 0.4221, 0.3252], ["C", "2i", 0.3946, 0.3291, 0.4247], ["C", "2i", 0.4156, 0.5869, 0.7439], ["C", "2i", 0.4244, 0.5044, 0.8389], ["H", "2i", 0.0122, 0.2663, 0.4888], ["H", "2i", 0.0189, 0.6746, 0.1824], ["H", "2i", 0.0306, 0.5231, 0.351], ["H", "2i", 0.1199, 0.0021, 0.3682], ["H", "2i", 0.2755, 0.1708, 0.2045], ["H", "2i", 0.2589, 0.6624, 0.7229], ["H", "2i", 0.2729, 0.5165, 0.892], ["H", "2i", 0.3614, 0.9885, 0.8953], ["H", "2i", 0.3654, 0.6538, 0.0598], ["H", "2i", 0.5181, 0.1572, 0.7318], ["O", "2i", 0.4573, 0.7942, 0.4472], ["N", "2i", 0.4, 0.7022, 0.5422], ["Cl", "2i", 0.0774, 0.2209, 0.032]], "relaxed_in": "r²SCAN+rVV10", "starting_structure": "a measured one from the Crystallography Open Database"}, "ground_state": {"method": "r²SCAN+rVV10", "program": "dft", "energy_above_hull_meV_per_atom": 298, "band_gap_eV": 3.29, "magnetic_order": "none"}, "notes_on_the_results": {"notes": ["With 2% less and more volume (steps of 0.02 in ln V), and the shape and atoms relaxed, the pressure changes by +0.27 and −0.23 GPa, which is a bulk modulus of 12.5 GPa. Each 1% of volume changes a by 0.26%, b by 0.48% and c by 0.34%, and the angles too.", "The r²SCAN+rVV10 gap changes by −27 meV when squeezed and by +25 meV when stretched, so dE/d ln V is 1.29 eV and dE/dP is −102.5 meV per GPa.", "The gap stays direct, so the least direct gap has nearly the same slope."]}, "run_times": {"this_property": ["r²SCAN+rVV10 relaxation in a fixed cell, 11 runs (56 atoms, 80 k-points): from 22 s (4 steps) to 3.9 min (8 steps) on 16 vCPUs, summing to 21 min.", "r²SCAN+rVV10 single point with band energies, 3 runs (56 atoms, 24 k-points, bands at 61 k-points): 31 to 38 s each on 16 vCPUs (Intel Xeon), summing to 1.7 min.", "Together these used 6.2 vCPU-hours."]}}